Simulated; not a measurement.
{"formula": "InNbS2", "space_group": "P6_3/mmc", "property": "Bader charges", "method": {"name": "r²SCAN, with Bader's analysis of the density", "program": "our DFT code", "known_error": "In our tests on over 100 crystals, our DFT code's and VASP's mean charges of an element differed by 0.01 e in the median, and by about 0.3 e at most, in perchlorates, where our DFT code's match a calculation with all the electrons."}, "notes": ["A Bader charge is not an oxidation state: in a salt it's usually smaller, and in an alloy it also counts how the atoms share the space.", "Our own script averages the atoms' charges, and gives any maximum of the density on a bond between two like atoms of a non-metal or metalloid to those atoms.", "Electrons between the atoms, as in an electride, count as an atom's unless the density has a maximum there."], "structure": {"cell": {"a": 3.361, "c": 16.646}, "sites": [["In", "2a", 0, 0, 0], ["Nb", "2b", 0, 0, 0.25], ["S", "4f", "1/3", "2/3", 0.1564]], "relaxed_in": "r²SCAN", "starting_structure": "a calculated one from the Open Quantum Materials Database"}, "values": {"mean_charges_e": {"In": 0.51, "Nb": 1.58, "S": -1.04}, "mean_basin_volumes_Å3": {"In": 24.7, "Nb": 13.2, "S": 21.7}}, "ground_state": {"method": "r²SCAN", "program": "our DFT code", "energy_above_hull_meV_per_atom": 43, "magnetic_order": "none"}, "notes_on_the_results": {"notes": ["The remaining notes are on the crystal's structure and ground state.", "The crystal lies 43 meV per atom above another structure of this formula, one from the Materials Project in space group P-6m2."]}, "run_times": {"this_property": ["Our DFT code, r²SCAN single point with Bader charges (8 atoms, 675 k-points): 18 s on 4 vCPUs (Intel Xeon)."]}}